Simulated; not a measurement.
{"formula": "SrY2GeN4", "space_group": "Cmcm", "property": "Seebeck coefficient against doping and temperature", "of": {"carriers": "holes"}, "method": {"name": "Boltzmann equation at a constant relaxation time, on r²SCAN's bands with spin–orbit coupling", "program": "The DFT code and BoltzTraP2 26.3.1", "known_error": "In our only tests with gaps over 1 eV in r²SCAN, on three oxides and TiCoSb, whose gaps reach 2.2 eV, it fell short of all 14 measured coefficients, typically by a third. Our checks add no k-points between the lines that a note describes, so a value can occasionally be off by several times what they show, above all where many bands cross near an edge, as in a supercell."}, "notes": ["Each mass is that of one parabolic band with as many holes and the same conductivity or Seebeck coefficient.", "The values without an axis are for grains of all orientations side by side.", "While one sign of carrier conducts, the coefficient depends on how the relaxation time changes with energy, and not on its length. The second set of values has scattering in proportion to the density of states, which in doped crystals missed measurements by more, nearly always falling short, and sometimes had the wrong sign.", "Doping only moves the Fermi level in the static crystal's bands, which is crude at 10²¹ per cm³. Phonon drag and polarons are left out, and whether the crystal can be so doped or so heated isn't calculated.", "The remaining notes are on the crystal's structure and ground state.", "The gap in r²SCAN is typically 20 to 30% too narrow, by our tests."], "caution": "Some of these results are doubtful; see the notes after them.", "values": {"net_doping_per_cm3": [1e+18, 1e+19, 1e+20, 1e+21], "seebeck_coefficient_microvolt_per_K": {"300 K": [627, 431, 253, 105], "600 K": [735, 536, 340, 151], "900 K": [776, 580, 383, 189]}, "seebeck_coefficient_with_scattering_by_density_of_states_microvolt_per_K": {"300 K": [496, 300, 129, 84], "600 K": [646, 449, 260, 114], "900 K": [685, 516, 321, 141]}, "seebeck_coefficient_by_axis_microvolt_per_K": {"a": {"300 K": [699, 500, 304, 113], "600 K": [753, 555, 356, 154], "900 K": [780, 584, 385, 186]}, "b": {"300 K": [538, 342, 162, 70], "600 K": [681, 483, 293, 151], "900 K": [769, 576, 381, 212]}, "c": {"300 K": [557, 362, 183, 66], "600 K": [685, 487, 294, 133], "900 K": [757, 562, 366, 189]}}, "conductivity_over_relaxation_time_1e18_per_ohm_m_s": {"300 K": [0.022, 0.22, 2.1, 19], "600 K": [0.018, 0.18, 1.8, 16], "900 K": [0.015, 0.15, 1.5, 14]}, "conductivity_over_relaxation_time_by_axis_1e18_per_ohm_m_s": {"a": {"300 K": [0.035, 0.36, 4.0, 46], "600 K": [0.04, 0.4, 4.1, 40], "900 K": [0.035, 0.35, 3.5, 33]}, "b": {"300 K": [0.017, 0.17, 1.3, 4.7], "600 K": [0.0074, 0.074, 0.69, 4.7], "900 K": [0.0054, 0.053, 0.52, 4.5]}, "c": {"300 K": [0.014, 0.14, 1.2, 5.2], "600 K": [0.007, 0.069, 0.66, 4.6], "900 K": [0.0049, 0.049, 0.48, 4.0]}}, "undoped_seebeck_coefficient_microvolt_per_K": {"900 K": -500}, "undoped_seebeck_coefficient_with_scattering_by_density_of_states_microvolt_per_K": {"900 K": -812}, "undoped_seebeck_coefficient_by_axis_microvolt_per_K": {"a": {"900 K": -456}, "b": {"900 K": -651}, "c": {"900 K": -508}}, "undoped_conductivity_over_relaxation_time_1e18_per_ohm_m_s": {"900 K": 0.0013}, "undoped_conductivity_over_relaxation_time_by_axis_1e18_per_ohm_m_s": {"a": {"900 K": 0.0027}, "b": {"900 K": 0.00078}, "c": {"900 K": 0.00045}}, "undoped_carriers_of_each_sign_per_cm3": {"900 K": 1.8e+16}, "fermi_level_below_the_valence_band_top_eV": {"300 K": [-0.11, -0.05, 0.02, 0.11], "600 K": [-0.3, -0.18, -0.05, 0.09], "900 K": [-0.51, -0.33, -0.15, 0.05]}, "conductivity_mass_in_electron_masses": {"300 K": [1.3, 1.3, 1.3, 1.5], "600 K": [1.5, 1.5, 1.6, 1.7], "900 K": [1.9, 1.9, 1.9, 2.1]}, "seebeck_mass_in_electron_masses": {"300 K": [2.8, 2.9, 3.2, 3.8], "600 K": [3.2, 3.2, 3.3, 3.1], "900 K": [3.0, 3.0, 3.0, 2.9]}, "highest_power_factor_over_relaxation_time_1e10_W_per_m_K2_s": {"300 K": 22, "600 K": 38, "900 K": 49}, "doping_at_that_power_factor_per_cm3": {"300 K": 6e+20, "600 K": 7e+20, "900 K": 1e+21}, "seebeck_coefficient_at_that_power_factor_microvolt_per_K": {"300 K": 138, "600 K": 176, "900 K": 189}, "gap_of_these_bands_eV": 1.45}, "structure": {"cell": {"a": 3.396, "b": 11.894, "c": 11.767}, "sites": [["Sr", "4c", 0, 0.095, 0.25], ["Y", "8f", 0, 0.3698, 0.0391], ["Ge", "4c", 0, 0.8237, 0.25], ["N", "4a", 0, 0, 0], ["N", "4c", 0, 0.4149, 0.25], ["N", "8f", 0, 0.2606, 0.621]], "relaxed_in": "r²SCAN", "starting_structure": "a calculated one from the Alexandria database"}, "ground_state": {"method": "r²SCAN", "program": "dft", "energy_above_hull_meV_per_atom": 68, "magnetic_order": "none"}, "notes_on_the_results": {"notes": ["The bands have a gap of 1.45 eV, against a gap of 1.45 eV without spin–orbit coupling.", "Within 0.3 eV of their top, the valence bands have maxima at Γ (one valley), at the zone-boundary point k = (0, 1, 0) (one valley, 0.04 eV lower), at the zone-boundary point k = (0, 1, 0.5) (one valley, 0.09 eV lower), at Γ (one valley, 0.11 eV lower) and further off at other points. Here k is in the reciprocal axes of the conventional cell. Valleys with a barrier of under 15 meV between them count as one. Where two bands cross, the interpolation can make the crossing look like a valley.", "The sums count the calculated bands' states within 1.2 eV of the band edges, with BoltzTraP2's limit on the Fermi function's argument (fd._FD_XMAX) set to 60. For the second set, our script finds the mean squared velocity at each energy in bins of 0.005 meV, on up to eight randomly shifted k-meshes.", "BoltzTraP2 interpolated the bands from 630 k-points that symmetry leaves distinct, and misses further points near the edges by about 1 meV. The crystal's lattice planes lie up to 11.8 Å apart, so each k-point near a band edge was put on a line of 16 across the zone, at right angles to those planes. As a check, the sums were repeated with lines of half as many, and with a Fourier series that is smoother from one line to the next, each time with other random shifts. That changes the given tables of Seebeck coefficients and conductivities by 5% or less, with a coefficient's size taken as at least 86 μV/K and at most 500.", "At 900 K and light doping, the undoped crystal's own electrons and holes shrink the second set's values. Those values then hang on the gap.", "The undoped values hang on the gap, and the coefficient above all on the assumption that electrons and holes have the same relaxation time. At 900 K they hold only for a perfect crystal, since a real one's defects can outnumber so few carriers. At 300 and 600 K so few carriers cross the gap that they aren't given.", "The highest power factor is sought among the dopings of 10¹⁷ to 10²¹ per cm³ that give the coefficient the carriers' own sign, and leave the Fermi level within 0.5 eV of the gap. At 900 K it is still rising at one of those limits."]}, "run_times": {"this_property": ["r²SCAN+SOC single point with band energies, 3 runs (16 atoms, 48 k-points): from 27 s (bands at 54 k-points) to 46 s (bands at 75 k-points) on 16 vCPUs (Intel Xeon), summing to 1.9 min.", "r²SCAN+SOC single point with band energies, 2 runs (16 atoms, 48 k-points): 2.5 min (bands at 239 k-points) and 5.1 min (bands at 238 k-points) on 16 vCPUs (Intel Xeon).", "BoltzTraP2, band interpolation and Boltzmann transport, 3 runs (16 atoms, 13 bands): from 14 s (340 irreducible k-points) to 27 s (630 irreducible k-points) on 4 vCPUs (AMD EPYC), summing to 64 s.", "BoltzTraP2, band interpolation and search for valleys (16 atoms, 13 bands, 159 irreducible k-points): 2 s on 4 vCPUs (AMD EPYC).", "Together these used 2.6 vCPU-hours."]}}